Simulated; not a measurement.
{"formula": "Y3Mg3IrCuAg", "space_group": "P-6", "property": "plasma frequency and Fermi velocity", "method": {"name": "r²SCAN", "program": "The DFT code and BoltzTraP2 26.3.1", "known_error": "In our tests on 28 metals, its plasma frequencies missed the measured ones by 13% in the median and were mostly too high, most of all in the magnets Fe and FeSn, at 1.7 and 2.6 times the measured."}, "notes": ["BoltzTraP2 interpolated the bands from 833 irreducible k-points. The sums over the Fermi surface are at 300 K, without spin–orbit coupling. The plasma frequency is Drude's, unscreened. All electrons are taken to have one mean free path λ, which isn't calculated. Correlations that make electrons heavier are left out."], "values": {"plasma_frequency_eV": 3.24, "rms_fermi_velocity_1e5_m_per_s": 3.08, "resistivity_times_mean_free_path_1e-16_ohm_m2": 16.8, "lowest_plasma_frequency_eV": 2.56, "highest_plasma_frequency_eV": 4.29, "resistivity_times_mean_free_path_along_best_axis_1e-16_ohm_m2": 10.3, "resistivity_times_mean_free_path_along_worst_axis_1e-16_ohm_m2": 24.6}, "structure": {"cell": {"a": 7.591, "c": 3.945}, "sites": [["Y", "3j", 0.3063, 0.0652, 0], ["Mg", "3k", 0.0908, 0.6668, 0.5], ["Ir", "1b", 0, 0, 0.5], ["Cu", "1c", "1/3", "2/3", 0], ["Ag", "1f", "2/3", "1/3", 0.5]], "relaxed_in": "r²SCAN", "starting_structure": "a calculated one from the Open Quantum Materials Database"}, "ground_state": {"method": "r²SCAN", "program": "dft", "energy_above_hull_meV_per_atom": 0, "magnetic_order": "none"}, "notes_on_the_results": {"notes": ["The plasma frequency is 2.56 eV in the ab plane and 4.29 along c, with a root mean square of 3.24. On their own k-mesh, these sums have 0.93 states per eV and atom at the Fermi level.", "The resistivity times λ is 24.6 × 10⁻¹⁶ Ω m² in the ab plane and 10.3 along c, with a harmonic mean of 16.8."]}, "run_times": {"this_property": ["r²SCAN single point with band energies (9 atoms, 270 k-points, bands at 56 k-points): 30 s on 4 vCPUs (AMD EPYC).", "r²SCAN single point with band energies, 6 runs (9 atoms, 270 k-points): from 13 s (bands at 126 k-points) to 36 s (bands at 320 k-points) on 16 vCPUs (AMD EPYC), summing to 2.5 min.", "BoltzTraP2, band interpolation and Boltzmann transport, 4 runs (9 atoms): from 6 s (6 bands, 56 irreducible k-points) to 10 s (7 bands, 833 irreducible k-points) on 4 vCPUs (AMD EPYC), summing to 30 s.", "Together these used 43 vCPU-minutes."]}}